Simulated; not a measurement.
{"formula": "Sr2Ca2BiSbO", "space_group": "I4mm", "property": "effective masses", "method": {"name": "r²SCAN+rVV10 without spin–orbit coupling or phonons, as the bare bands' conductivity masses, averaged over each edge's carriers at 300 K", "program": "The DFT code and BoltzTraP2 26.3.1", "known_error": "Without spin–orbit coupling, masses in compounds of Tl, Pb, Bi, Po or At can be far off, and in our tests on two lead chalcogenides were about four times the measured ones or more."}, "notes": ["A carrier's mass is the harmonic mean over directions.", "The distance to the next band is the least at one k-point, among the states within 0.1 eV of the edge.", "Spin–orbit coupling on its heavy atoms can change the masses markedly.", "Coordinates of k are in the reciprocal axes of the conventional cell.", "The remaining notes are on the crystal's structure and ground state.", "Without spin–orbit coupling, the gap in r²SCAN+rVV10 of a compound of Pb, Bi or Po can be far wider than the real one, as it is in PbTe and Bi₂Te₃.", "With spin–orbit coupling a gap in r²SCAN+rVV10 is usually too narrow, so it needn't be nearer the real one than the gap without."], "values": {"electron_mass_mₑ": 0.23, "electron_masses_by_direction_mₑ": {"in the ab plane": 0.16, "along c": 1.0}, "electron_density_of_states_mass_mₑ": 0.29, "effective_density_of_conduction_states_at_300_K_per_cm3": 3.9e+18, "conduction_bottom_at": "zone-boundary point k = (0, 0, 1)", "distance_to_the_next_conduction_band_eV": 0.81, "hole_mass_mₑ": 0.36, "hole_masses_by_direction_mₑ": {"in the ab plane": 0.25, "along c": 2.7}, "hole_density_of_states_mass_mₑ": 0.91, "effective_density_of_valence_states_at_300_K_per_cm3": 2.2e+19, "valence_top_at": "Γ", "distance_to_the_next_valence_band_eV": 0.0}, "structure": {"cell": {"a": 4.792, "c": 16.982}, "sites": [["Sr", "2a", 0, 0, 0], ["Sr", "2a", 0, 0, 0.3298], ["Ca", "4b", 0, 0.5, 0.1621], ["Bi", "2a", 0, 0, 0.798], ["Sb", "2a", 0, 0, 0.5299], ["O", "2a", 0, 0, 0.1606]], "relaxed_in": "r²SCAN+rVV10", "starting_structure": "a calculated one from the Open Quantum Materials Database"}, "ground_state": {"method": "r²SCAN+rVV10", "program": "dft", "energy_above_hull_meV_per_atom": 1, "magnetic_order": "none"}, "notes_on_the_results": {"notes": ["Two bands meet at the valence top."]}, "run_times": {"this_property": ["r²SCAN+rVV10 single point with band energies, 2 runs (7 atoms, 75 k-points): 15 s (bands at 38 k-points) and 25 s (bands at 72 k-points) on 4 vCPUs (AMD EPYC).", "r²SCAN+rVV10 single point with band energies, 4 runs (7 atoms, 75 k-points): from 11 s to 13 s (both of those: bands at 320 k-points) on 16 vCPUs (AMD EPYC), summing to 49 s.", "BoltzTraP2, band interpolation and Boltzmann transport (7 atoms, 4 bands, 470 irreducible k-points): 15 s on 4 vCPUs (AMD EPYC).", "Together these used 17 vCPU-minutes."]}}